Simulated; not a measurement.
{"step": "Co(Me-amd)2* → Co(CH3NC(CH2)NCH3)(Me-amd)* + H*", "covered_by": "CH3*, 8 in the cell, or 5.4 a nm²", "abbreviations": {"Me-amd": "N,N'-dimethylacetamidinate, C4H9N2"}, "face": "CoSi₂(111)", "about": "Part of a network of reactions for the thermal atomic layer deposition of CoSi2 on itself. The slab was cut from the crystal at rev-vdW-DF2's lattice (a = 5.349 Å), and is 10.7 Å thick, with its lowest 50% of atoms held and Si outermost. In rev-vdW-DF2 it had the lowest surface energy of 18 endings of 9 low-index faces that aren't polar, each in its smallest cell, at chemical potentials midway between those of the film's equilibria with its two neighbouring solids. In rev-vdW-DF2's tests of this slab with Cl, CO and an adatom, a finer k-mesh than the energies' moved an energy of adsorption by up to 0.02 eV (1.6%), a wider cell (where the site was the same) by 0.01 eV (1.2%), and more held layers by 0.09 eV (7.5%), where the percentages are of those energies' mean size.", "method": "Plane-wave PAW DFT in our DFT code. rev-vdW-DF2 made the structures and vibrations, from starts that learned potentials proposed, and r²SCAN+rVV10, optB88-vdW and RPBE are single points on those structures. optB88-vdW is close kin to rev-vdW-DF2, so their agreement shows little. RPBE has no dispersion, so it binds large fragments too weakly, to the slab and to each other. A star marks what is adsorbed. Energies are electronic, with no zero-point energy unless they say so. PET-MAD ran with D3 dispersion. The slab is Co48Si96, with its lowest 72 atoms held, in a cell of 1.49 nm² by 27.5 Å, with a dipole correction. Its k-mesh is 2×2 shifted for structures and 3×3 shifted for energies, which are extrapolated from a Gaussian smearing of 0.2 eV. Each energy had a search for lower electronic states. rev-vdW-DF2's also tested for a magnet, and the other methods have spin only where it found one. In a bond or a structure the slab's atoms are marked (s) and the layer's (l), and z is from the slab's highest atom under the layer alone. Atoms count as bonded within 1.22 times the sum of their covalent radii plus 0.1 Å, and hollows of different stacking aren't told apart. Wavenumbers are with the slab held still, so by the reduced mass the stretch of a bond to one of its atoms is too low, by up to about half where that atom is much the lighter. The layer is held still too, so the stretch of a heavy atom's bond to one of its light atoms can be several times too low. The layer's copies are spectators, and whatever the equation names is added to them. Every structure has that same count, which stay whole on the slab but are arranged anew, and its energy is taken against the layer alone, as its own search arranged it, which needn't be the lowest way. What is added can squeeze the spectators into the rest of a small cell, which can cost more than on a wide face at this coverage. Only a metal atom that is added, bare or in a complex, may bond to spectators, and not if one of its ligands is their like. Any other bond to one counts as another species, and so as another step. Whether such a layer would form, or last at a process's temperature, isn't tested here. Each reactant and product is at its lowest found, in a cell of its own with the whole layer. But Co(Me-amd)2* was sought by landing the free molecule, so a lower form may lie behind a barrier. A path may pass through such a form, and the values still count from the given one.", "the_layer_alone_in_rev-vdW-DF2": {"copies_by_their_bonds": {"C to 1 Si": 8}, "it_rebuilds_the_face": "It moves atoms of the slab by up to about 0.9 Å."}, "search": "The learned potential PET-MAD began 18 scans and 40 guesses with the bonds half made, tried tops in 112 further arrangements of the spectators, and refined the lowest. A further search put DFT's top on the clean face among the spectators. DFT tried only the lowest few paths, and a lower one may exist. Moves between sites, of the spectators too, are taken to be faster than the step.", "known_errors": ["Against 15 barriers of small molecules on Ru, Rh, Ir and NiAl, derived from measurements (three are those of functionals that match molecular beams, one of them RPBE), the mean absolute error was 0.41 eV (46% of the mean size) in rev-vdW-DF2, 0.50 (55%) in r²SCAN+rVV10, 0.35 (39%) in optB88-vdW and 0.16 (18%) in RPBE. On average rev-vdW-DF2 put the 7 from the gas 0.56 eV (77%) too low, the 5 splittings on the surface 0.29 eV (31%) too low and the 3 recombinations 0.28 eV (22%) too high. In rev-vdW-DF2, 29 differences between them of over 0.2 eV (0.87 on average) were 58% off, and 86% had the right sign. So rev-vdW-DF2 missed our pass mark (0.2 eV and 25%, with differences under 50% off and 85% right in sign). RPBE met it. Trends between faces are barely tested. No measured case had a halogen, a precursor or a large ligand, or was on Mo or a silicide.", "In all 26 whole reactions that were checked against tabulated enthalpies (of metal halides, carbonyls and RuO₄), all four methods put the way from the gaseous precursor to the film too far uphill, by a mean 1.6 to 1.9 eV a molecule (47% to 57% of the mean size). Their spread doesn't show this error, and how it's shared among the steps is unknown.", "That check is of clean faces. Among spectators only two values were checked, water's binding among O on Ru and CO's barrier to burning among O on Rh (with 0.44 of a layer, against the measured 0.5), and the mean absolute error was 0.18 eV (20% of the mean size) in rev-vdW-DF2, 0.33 (37%) in r²SCAN+rVV10, 0.18 (21%) in optB88-vdW and 0.27 (30%) in RPBE. These are too few for a pass.", "A lower arrangement may exist. A fragment that is no step's reactant has seldom had such a start.", "Of 161 random states and tops on covered faces, a search twice as long from another seed found one lower by over 0.1 eV for 29 (18%), by 1.12 eV at most, and only a higher one for 25. It found one for 1 of the 2 that had none.", "In 14 random cases with no spin in the narrower cells, VASP's r²SCAN+rVV10 gave the saddles' heights over their two ends within 0.008 eV of this program's on average (1.0% of their mean size), and 0.04 eV at worst."], "outcome": "The top is a saddle that was converged on DFT's forces, with a negative curvature along its mode. DFT relaxations from its two sides gave the structures before and after it. Those could stop at 0.05 eV/Å, so either may be a shelf and no true minimum.", "top_above_the_reactants_eV": {"covered": {"rev-vdW-DF2": 1.35, "r²SCAN+rVV10": 1.67, "optB88-vdW": 1.33, "RPBE": 1.59, "range": "0.34 eV, 23% of their mean size (0.34 eV without RPBE)"}, "clean": {"rev-vdW-DF2": 0.68, "r²SCAN+rVV10": 0.56, "optB88-vdW": 0.81, "RPBE": 1.05}}, "top_above_the_free_molecule_eV": {"covered": {"rev-vdW-DF2": -1.48, "r²SCAN+rVV10": -1.38, "optB88-vdW": -1.63, "RPBE": 2.42, "range": "4.05 eV, 234% of their mean size (0.25 eV without RPBE)", "signs": "differ, but only by RPBE's"}, "clean": {"rev-vdW-DF2": -3.42, "r²SCAN+rVV10": -3.65, "optB88-vdW": -3.28, "RPBE": -0.73}}, "rise_of_the_top_from_the_clean_face_eV": {"rev-vdW-DF2": 1.94, "r²SCAN+rVV10": 2.27, "optB88-vdW": 1.65, "RPBE": 3.15, "range": "1.50 eV, 67% of their mean size (0.62 eV without RPBE)", "signs": "agree"}, "entrance": "PET-MAD pressed the molecule through the layer onto the slab and lifted it off in several ways, and DFT relaxed only the highest point of the lowest one or two, with the height of its centre held and springs that keep its bonds from stretching far, which can raise it. A point whose layer then moved by over 0.8 Å is passed over, so the easiest way in may be lower. It lay 3.2 Å from the slab, and at -0.48 eV against the free molecule in rev-vdW-DF2. So no clear barrier over the gas was seen, but the potential may hide one further in.", "rates": {"about": "By transition-state theory, at kT/h over the highest in free energy of the top and the two sides, with no tunnelling, diffusion or count of equivalent paths. Where two fragments meet, a constant is per site, and is to be multiplied by both coverages. The adsorbate's atoms vibrate harmonically on a rigid slab, with imaginary modes and those under 50 cm⁻¹ raised to that, which understates the entropy of what is loosely bound. They leave out the layer's own vibrations and the entropy of its arrangements. The products apart have no energy here, so no rise to them is counted.", "°C": [200, 300, 400], "forward": {"rev-vdW-DF2_zero_point_change_to_the_top_eV": -0.16, "rev-vdW-DF2_prefactor_over_the_top_at_300_°C_per_s": "1.6e+12", "log10_rate_constant_per_s": {"rev-vdW-DF2": [-0.5, 1.7, 3.3], "r²SCAN+rVV10": [-3.9, -1.1, 0.9], "optB88-vdW": [-0.3, 1.9, 3.4], "RPBE": [-3.1, -0.4, 1.5], "range": [3.6, 3.0, 2.5], "range_without_RPBE": [3.6, 3.0, 2.5]}}, "from_the_gas": {"about": "Of an ideal gas that is trapped at every collision, and then either leaves or takes this step, on 15 sites a nm². It assumes a free way to where the path begins, which may be a ready hole in the layer, so the real chance may be orders of magnitude lower.", "collisions_per_site_and_s_at_10_Pa": [5300.0, 4800.0, 4500.0], "log10_chance_per_collision_if_the_way_in_is_free": {"rev-vdW-DF2": [0.0, -0.6, -2.4], "r²SCAN+rVV10": [0.0, -1.5, -3.1], "optB88-vdW": [0.0, -0.1, -1.3], "RPBE": [-39.4, -34.8, -31.5], "range": [39.4, 34.7, 30.2], "range_without_RPBE": [0.0, 1.4, 1.8]}}}, "in_rev-vdW-DF2": {"apart": {"Co(Me-amd)2*": "Co to 2 Co and 4 Si; N to 1 Si (×2)"}, "along_the_path": {"before": {"eV_against_the_top_on_the_structures_mesh": -1.3, "parting_C8–H11_Å": 1.1, "bonded": "Co to 2 Co and 4 Si; N to 1 Si (×2)"}, "top": {"eV_against_the_top_on_the_structures_mesh": 0.0, "parting_C8–H11_Å": 1.53, "bonded": "Co to 2 Co and 3 Si; N to 1 Si (×2); H to 1 Si; N to 1 Co"}, "after": {"eV_against_the_top_on_the_structures_mesh": -0.96, "parting_C8–H11_Å": 3.34, "bonded": "Co to 2 Co and 3 Si; N to 1 Si (×2); H to 1 Si; N to 1 Co"}}, "at_the_top": {"bonds_to_the_slab_Å": {"Co1–Si(s)": [2.11, 2.36, 2.54], "Co1–Co(s)": [2.44, 2.67], "N6–Si(s)": [1.81], "H11–Si(s)": [1.76], "N12–Co(s)": [2.15], "N21–Si(s)": [1.85]}, "own_bonds_Å": {"C2–N6": 1.46, "N6–C7": 1.39, "C7–C8": 1.41, "Co1–N12": 1.93, "C7–N12": 1.36, "N12–C13": 1.47, "C17–N21": 1.45, "N21–C22": 1.36, "C22–C23": 1.51, "Co1–N27": 1.92, "C22–N27": 1.31, "N27–C28": 1.46}, "bader_charge_e": -1.71, "bader_charges_e": {"Co1": 0.11, "C2": 0.36, "N6": -1.42, "C7": 0.81, "C8": -0.08, "N12": -1.06, "C13": 0.31, "C17": 0.35, "N21": -1.41, "C22": 1.02, "C23": 0.01, "N27": -1.12, "C28": 0.34}, "work_function_eV": {"the_layer_alone": 4.21, "with_it": 3.39}, "wavenumbers_cm-1": "1120i 85 110 119 129 137 148 152 168 175 208 222 225 232 243 252 264 269 287 310 320 332 360 375 405 413 419 442 478 529 542 568 583 633 644 692 823 877 922 965 982 1002 1032 1047 1078 1091 1094 1098 1102 1120 1120 1140 1158 1163 1174 1186 1326 1349 1359 1361 1388 1398 1410 1416 1422 1429 1430 1434 1444 1447 1450 1455 1468 1475 1481 1566 2879 2904 2926 2931 2942 2945 2983 2989 2997 3018 3030 3059 3067 3086 3095 3099 3151", "to_the_nearest_spectators_Å": ["H5–H(l) 1.93", "H14–H(l) 1.95", "H9–H(l) 1.97"], "structure_Å": "Co1 0.00 0.00 1.01; C2 3.16 1.10 2.98; H3 2.29 1.31 3.62; H4 3.98 0.72 3.61; H5 3.49 2.05 2.53; N6 2.81 0.18 1.91; C7 2.30 -1.05 2.32; C8 3.07 -2.05 2.95; H9 4.08 -1.79 3.26; H10 2.59 -2.80 3.57; H11 3.14 -2.91 1.68; N12 1.11 -1.40 1.76; C13 0.55 -2.64 2.30; H14 1.20 -3.49 2.06; H15 -0.43 -2.83 1.86; H16 0.45 -2.58 3.40; C17 -0.51 4.03 2.53; H18 0.18 4.06 3.39; H19 -1.44 4.53 2.81; H20 -0.05 4.59 1.72; N21 -0.72 2.68 2.06; C22 -0.99 1.73 3.00; C23 -1.48 2.13 4.37; H24 -0.90 1.64 5.16; H25 -1.46 3.21 4.53; H26 -2.53 1.80 4.49; N27 -0.83 0.47 2.68; C28 -1.27 -0.54 3.64; H29 -2.18 -0.23 4.17; H30 -1.51 -1.46 3.11; H31 -0.49 -0.76 4.39; Si(s) 0.47 0.49 -1.25; Co(s) -1.75 0.52 -0.93; Co(s) 1.42 -1.41 -0.38; Si(s) -0.62 2.33 0.24; Si(s) -0.95 -1.49 -0.15; Si(s) 2.71 0.54 0.14; Si(s) 2.75 -3.33 0.01; H(l) 5.14 3.01 2.27; H(l) 0.24 -5.17 2.36; H(l) 5.17 -0.55 2.19"}}, "notes": ["Each method takes the free molecule at its own lowest spin, with 1 unpaired electron in rev-vdW-DF2, but 3 in r²SCAN+rVV10. On the surface they all began from rev-vdW-DF2's spin, so one that favours another may bind it too weakly, by up to several tenths of an eV.", "In RPBE the reactant lies above the free molecule at this structure, so barriers and rates from that state mean little there."], "doubts": ["Some of these results are doubtful; see the notes after them."], "notes_on_the_results": {"doubts": ["Co(Me-amd)2*, with the layer, moves an atom of the slab by about 0.97 Å, so it doesn't simply lie on the face as that was cut.", "In rev-vdW-DF2 2 of 4 starts of Co(Me-amd)2* didn't stay as they were. The lowest of those became Co(Me-amd)* + Me-amd*, 1.19 eV below the given state, which may be short-lived.", "The top, with the layer, moves an atom of the slab by about 0.91 Å, so it doesn't simply lie on the face as that was cut."]}, "run_times": ["a search for a fragment's layers with the learned potential PET-MAD (224 atoms): 6,232 s on 16 vCPUs (AMD EPYC).", "anneals by molecular dynamics, and relaxations with a learned potential, and not DFT (176 atoms): 115 s on one shared H100.", "relaxations with a learned potential, and not DFT (176 atoms): 1 s on one shared H100.", "rev-vdW-DF2 relaxation of a slab in our DFT code, 5 runs (176 atoms): 101 to 606 s each on 16 vCPUs (AMD EPYC, Intel Xeon).", "rev-vdW-DF2 single point on a slab in our DFT code, with a search for lower electronic states, 2 runs (176 atoms): 101 to 895 s each on 16 vCPUs (Intel Xeon).", "a search for a fragment's poses with the learned potential PET-MAD (175 atoms): 1,896 s on 16 vCPUs (AMD EPYC).", "a search for a step's saddles with the learned potential PET-MAD, 3 runs (175 to 207 atoms): 2,107 to 7,928 s each on 16 vCPUs (AMD EPYC, Intel Xeon).", "a search for a fragment's poses among spectators with the learned potential PET-MAD (207 atoms): 6,039 s on 16 vCPUs (AMD EPYC).", "rev-vdW-DF2 search for a saddle and its ends in our DFT code, with the learned potential PET-MAD choosing the steps, 2 runs (207 atoms): 2,040 to 8,694 s each on 16 vCPUs (Intel Xeon).", "r²SCAN+rVV10 single point on a slab in our DFT code, with a search for lower electronic states (176 atoms): 411 s on 16 vCPUs (AMD EPYC).", "optB88-vdW single point on a slab in our DFT code, with a search for lower electronic states (176 atoms): 136 s on 16 vCPUs (AMD EPYC).", "RPBE single point on a slab in our DFT code, with a search for lower electronic states (176 atoms): 73 s on 16 vCPUs (Intel Xeon).", "rev-vdW-DF2 single point on a slab in our DFT code, with a search for lower electronic states (207 atoms): 331 s on 32 vCPUs (AMD EPYC).", "r²SCAN+rVV10 single point on a slab in our DFT code, with a search for lower electronic states (207 atoms): 156 s on 32 vCPUs (AMD EPYC).", "optB88-vdW single point on a slab in our DFT code, with a search for lower electronic states (207 atoms): 82 s on 32 vCPUs (AMD EPYC).", "RPBE single point on a slab in our DFT code, with a search for lower electronic states (207 atoms): 43 s on 32 vCPUs (AMD EPYC).", "rev-vdW-DF2 force constants of an adsorbate by finite differences in our DFT code, 6 runs (207 atoms): 807 to 2,491 s each on 16 vCPUs (AMD EPYC, Intel Xeon)."]}